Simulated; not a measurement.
{"formula": "NbRhIrZn", "space_group": "I-4m2", "property": "electric field gradients and quadrupole couplings", "method": {"name": "r²SCAN", "program": "dft", "known_error": "These runs use's own PAW data, which differ from the ground state's."}, "notes": ["The gradients are for atoms at rest. Vzz is the tensor's principal value of largest size. A coupling is the size of eQVzz/h, for the isotope's tabulated quadrupole moment Q (Stone, IAEA, INDC(NDS)-0833, 2021).", "Spin–orbit coupling is left out, which can move the gradients at and beside Ir. In our tests it moved some heavy elements' by next to nothing, and Bi's in Bi₂Se₃ by over half."], "caution": "Some of these results are doubtful; see the notes after them.", "structure": {"cell": {"a": 4.081, "c": 7.064}, "sites": [["Nb", "2a", 0, 0, 0], ["Rh", "2c", 0, 0.5, 0.25], ["Ir", "2d", 0, 0.5, 0.75], ["Zn", "2b", 0, 0, 0.5]], "relaxed_in": "r²SCAN", "starting_structure": "a calculated one from the Alexandria database"}, "values": {"sites": {"Nb": {"Vzz_1e21_V_per_m2": -1.18, "asymmetry": 0.0, "isotope": "93Nb", "quadrupole_coupling_size_MHz": 9.15, "highest_NQR_line_MHz": 1.53}, "Rh": {"Vzz_1e21_V_per_m2": 2.86, "asymmetry": 0.0}, "Ir": {"Vzz_1e21_V_per_m2": 7.51, "asymmetry": 0.0, "Vzz_axis": "along c", "isotope": "191Ir", "quadrupole_coupling_size_MHz": 148, "highest_NQR_line_MHz": 74.0}, "Zn": {"Vzz_1e21_V_per_m2": -0.12, "asymmetry": 0.0, "isotope": "67Zn", "quadrupole_coupling_size_MHz": 0.364, "highest_NQR_line_MHz": 0.109}}}, "ground_state": {"method": "r²SCAN", "program": "dft", "energy_above_hull_meV_per_atom": 0, "magnetic_order": "none"}, "notes_on_the_results": {"notes": ["By Löwdin's projections in the DFT code, Ir's d orbitals hold 8.09 electrons, and dxy + dx²−y² − (dxz + dyz)/2 − dz² is −0.04, with z along the axis of Vzz. These counts move charge from anions to cations, so they compare only between sites with like neighbours, and to about 0.03 electron. A positive imbalance makes Vzz more positive, but uneven p orbitals, which aren't counted, often outweigh it.", "The gradient at Ir is less sure than the known error says.", "At Nb, Rh and Zn, a coarser mesh of k-points may change the gradient by up to a quarter, or by 0.04 × 10²¹ V/m² where it is small."]}, "run_times": {"this_property": ["r²SCAN single point with electric field gradients (4 atoms, 18,000 k-points): 1.8 min on 4 vCPUs (Intel Xeon).", "r²SCAN single point with electric field gradients on a coarser k-mesh as a check (4 atoms, 6,400 k-points): 48 s on 4 vCPUs (Intel Xeon).", "r²SCAN single point (4 atoms, 3,888 k-points): 25 s on 4 vCPUs (AMD EPYC).", "Together these used 12 vCPU-minutes."]}}